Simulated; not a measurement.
{"material": "amorphous Ta₃₈Nb₃₀Zr₂₂Y₁₀ oxide", "nominal_atomic_percent": {"Nb": 9.12, "O": 69.6, "Ta": 11.55, "Y": 3.04, "Zr": 6.69}, "how_its_cells_were_made": "The learned potential PET-MAD-S 1.6 cooled 6 melts of about 102 atoms (starting temperature 4100 to 4500 K) at 91 to 99 K/ps, with its pressure corrected to DFT's, to 45% of their starting temperature, and then to 300 K in a few ps. VASP, in r²SCAN+rVV10 without spin, then relaxed each glass's atoms and volume at 0 K. Springs kept the hot anions from pairing. So fast a quench leaves more disorder than a real glass has, and the composition may really crystallise or unmix.", "cell": "Number 1 of 6. One cell's values scatter about the glass's.", "atoms_in_the_cell": {"Nb": 9, "O": 71, "Ta": 12, "Y": 3, "Zr": 7}, "structure": {"method": "A learned potential's quench, last relaxed in r²SCAN+rVV10 by our DFT code.", "cubic_cell_side_angstrom": 11.397, "positions_angstrom": {"Nb": [[4.82, 9.83, 0.78], [7.78, 7.23, 4.43], [8.46, 9.23, 1.46], [0.4, 10.36, 2.99], [2.35, 8.93, 8.42], [6.94, 2.48, 5.08], [5.8, 2.31, 8.1], [2.03, 4.38, 6.86], [10.82, 5.27, 4.76]], "O": [[1.41, 2.68, 7.74], [5.46, 0.48, 8.0], [6.52, 6.32, 6.03], [1.74, 0.07, 2.29], [0.68, 11.28, 10.86], [8.01, 10.55, 8.53], [6.69, 8.94, 4.55], [3.93, 1.79, 3.42], [8.47, 10.95, 5.81], [3.87, 4.91, 6.51], [8.72, 7.98, 5.84], [8.37, 6.59, 8.91], [2.43, 1.55, 10.06], [6.8, 8.82, 1.15], [5.36, 4.17, 10.86], [5.74, 10.05, 10.59], [8.4, 4.24, 10.43], [5.57, 11.14, 1.91], [2.41, 7.32, 2.78], [3.97, 7.28, 4.89], [7.0, 6.32, 11.3], [11.2, 0.72, 7.03], [3.29, 2.48, 0.8], [9.4, 7.79, 0.32], [10.97, 1.58, 4.35], [8.94, 10.44, 0.1], [1.42, 5.65, 5.54], [8.94, 5.61, 4.68], [1.73, 8.41, 6.72], [3.81, 5.16, 3.62], [0.42, 1.98, 0.89], [11.15, 4.68, 3.15], [10.64, 10.46, 4.61], [6.6, 3.07, 1.57], [3.28, 10.75, 0.33], [3.29, 5.58, 10.37], [6.53, 1.98, 9.86], [4.12, 9.2, 8.37], [2.31, 2.84, 5.34], [7.35, 2.43, 6.89], [1.9, 0.41, 5.63], [4.95, 2.12, 6.08], [5.97, 3.98, 4.41], [8.88, 2.06, 0.43], [4.6, 5.58, 1.42], [4.14, 3.06, 8.53], [4.42, 7.8, 0.61], [8.62, 2.46, 4.37], [1.04, 6.26, 0.67], [6.72, 0.76, 4.29], [10.58, 1.77, 9.85], [1.7, 7.84, 9.76], [6.05, 6.6, 3.53], [11.36, 9.01, 1.9], [1.46, 9.47, 4.42], [1.52, 10.59, 8.25], [7.97, 10.49, 2.91], [6.45, 4.55, 8.12], [10.75, 5.72, 9.99], [10.3, 0.08, 2.27], [11.3, 7.09, 4.26], [1.34, 4.0, 10.48], [5.4, 6.88, 9.2], [4.51, 10.92, 4.88], [11.3, 3.83, 6.08], [4.69, 9.02, 2.77], [1.67, 5.45, 8.24], [8.8, 7.79, 2.93], [9.65, 5.29, 0.93], [6.88, 8.54, 7.57], [10.45, 9.41, 7.35]], "Ta": [[8.61, 9.57, 7.02], [1.26, 5.98, 10.29], [8.89, 6.21, 10.81], [2.02, 0.96, 0.56], [0.56, 2.0, 5.8], [5.12, 6.12, 11.0], [7.3, 2.98, 11.27], [6.75, 6.35, 8.0], [4.93, 5.57, 5.1], [5.91, 10.38, 3.7], [3.62, 1.24, 5.09], [4.26, 7.08, 2.61]], "Y": [[10.65, 3.62, 11.21], [4.65, 3.52, 2.31], [10.86, 6.81, 2.02]], "Zr": [[0.77, 1.09, 8.94], [9.11, 0.44, 4.05], [1.92, 7.51, 4.74], [0.52, 10.21, 6.23], [3.34, 3.45, 10.34], [6.05, 10.08, 8.66], [10.25, 0.53, 0.2]]}}, "density": {"method": "The volume that VASP's r²SCAN+rVV10 gave after the learned potential's quench.", "known_error": "It was 4% from the measured density (root mean square) in 45 oxide glasses and dense films.", "g_per_cm3": 5.66}, "thermal_conductivity": {"method": "Calculated by the harmonic theory of Allen and Feldman, in r²SCAN+rVV10 without spin, by our plane-wave PAW DFT code. That relaxed the cell's atoms again at its volume, to 0.003 eV/Å, and found its force constants by perturbation theory, at 500 eV and Γ. They were interpolated to 4×4×4 wavevectors, with the long-ranged forces of the Born charges. A mode's diffusivity sums its couplings to the others by the heat flux, and we gave that sum's delta function a Gaussian's standard deviation of 1.1 meV, which is four spacings of the lower half of the modes. The modes have Bose–Einstein statistics, and the structure is frozen at every temperature. Anharmonicity, the long free paths of sound waves, any electrons' heat and a film's interfaces are left out.", "known_error": "It usually reads low, and it failed its check on films. For about 55 bulk oxide glasses at room temperature, it gave a median 0.8 of the measured value, and 0.65 to 1.1 for eight in ten. About a quarter of those were measured as diffusivities, which we multiplied by our own heat capacities. For 19 oxide and nitride films the median was 0.8 too, but that range was 0.5 to 1.6, and it predicted the changes between one laboratory's films no better than assuming none. In–Zn and In–Ga–Zn oxides read 0.45 to 0.75, and no oxide of Hf or Zr could be checked. Other temperatures are nearly unchecked, and the cold values can be much lower still, as Si₃N₄'s was at 100 K.", "at_300_k_w_per_m_k": 0.662, "along_x_y_and_z_at_300_k_w_per_m_k": [0.689, 0.679, 0.619], "by_temperature_w_per_m_k": {"100 K": 0.348, "150 K": 0.466, "200 K": 0.552, "250 K": 0.616, "300 K": 0.662, "400 K": 0.723, "500 K": 0.758, "600 K": 0.78}}, "dielectric_response": {"method": "Perturbation theory in r²SCAN+rVV10 by our DFT code, on a shifted 2×2×2 mesh, with the ions' part from the harmonic modes at Γ. One soft mode can dominate that part in a cell.", "known_error": "These weren't themselves checked against measurements. In 356 oxide cells both constants were a median 2% above those of a method in VASP, whose static constant erred by about 25% against measured oxides. That one was 1.6 to 1.8 times too high for five of nine films with much La or Zr, and only 0.4 to 0.6 of the four highest measured constants, those of Nb₂O₅, SrTa₂O₆, LaLuO₃ and a bismuth borate.", "electronic_dielectric_constant": 4.11, "static_dielectric_constant": 17.2, "mean_born_charges_e": {"Nb": 5.69, "O": -2.42, "Ta": 5.94, "Y": 4.06, "Zr": 5.26}}, "run_times": ["r²SCAN+rVV10 relaxation, perturbation theory with a field and Allen–Feldman sums in our DFT code (102 atoms): 618 s on 16 vCPUs (AMD EPYC)."]}